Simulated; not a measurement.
{"formula": "La4CoAg3", "space_group": "P4/mmm", "property": "plasma frequency and Fermi velocity", "method": {"name": "r²SCAN", "program": "The DFT code and BoltzTraP2 26.3.1", "known_error": "In our tests on 28 metals, its plasma frequencies missed the measured ones by 13% in the median and were mostly too high, most of all in the magnets Fe and FeSn, at 1.7 and 2.6 times the measured."}, "notes": ["BoltzTraP2 interpolated the bands from 884 irreducible k-points. The sums over the Fermi surface are at 300 K, without spin–orbit coupling. The plasma frequency is Drude's, unscreened. All electrons are taken to have one mean free path λ, which isn't calculated. Correlations that make electrons heavier are left out.", "These are the figures of the magnetic order that is given, and can change much with that order.", "The remaining notes are on the crystal's structure and ground state.", "r²SCAN puts the magnetic metals Cr, Fe and Co too low in energy beside many of their compounds, so one that has been made can seem unstable, most of all where that element is among its competing phases.", "r²SCAN can give a metal moments that are too large, or that the real one lacks, and can choose the wrong order."], "values": {"plasma_frequency_eV": 3.69, "rms_fermi_velocity_1e5_m_per_s": 3.94, "resistivity_times_mean_free_path_1e-16_ohm_m2": 15.6, "lowest_plasma_frequency_eV": 2.73, "highest_plasma_frequency_eV": 4.08, "resistivity_times_mean_free_path_along_best_axis_1e-16_ohm_m2": 13.1, "resistivity_times_mean_free_path_along_worst_axis_1e-16_ohm_m2": 25.7}, "structure": {"cell": {"a": 3.703, "c": 15.441}, "sites": [["La", "2g", 0, 0, 0.1108], ["La", "2g", 0, 0, 0.3717], ["Co", "1c", 0.5, 0.5, 0], ["Ag", "1d", 0.5, 0.5, 0.5], ["Ag", "2h", 0.5, 0.5, 0.2432]], "relaxed_in": "r²SCAN", "starting_structure": "a calculated one from the Alexandria database"}, "ground_state": {"method": "r²SCAN", "program": "dft", "energy_above_hull_meV_per_atom": 38, "magnetic_order": "antiferromagnetic"}, "notes_on_the_results": {"notes": ["The plasma frequency is 4.08 eV in the ab plane and 2.73 along c, with a root mean square of 3.69. On their own k-mesh, these sums have 0.89 states per eV and atom at the Fermi level.", "The resistivity times λ is 13.1 × 10⁻¹⁶ Ω m² in the ab plane and 25.7 along c, with a harmonic mean of 15.6."]}, "run_times": {"this_property": ["r²SCAN single point with band energies, 10 runs (16 atoms, 200 k-points, spin-polarised): from 58 s (bands at 30 k-points) to 3.4 min (bands at 320 k-points) on 16 vCPUs (AMD EPYC), summing to 20 min.", "BoltzTraP2, band interpolation and Boltzmann transport, 4 runs (16 atoms, 24 bands): from 4 s (30 irreducible k-points) to 14 s (884 irreducible k-points) on 4 vCPUs (AMD EPYC), summing to 30 s.", "Together these used 5.4 vCPU-hours."]}}